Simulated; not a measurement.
{"material": "amorphous SiO₂/largely crystalline HfO₂ with an oxide layer of 75% La and 25% Tl", "family": "dipole layers between amorphous silica and largely crystalline hafnia", "design": {"dopant": "Tl", "codopant": "La", "share": 75}, "added_cations_1e14_per_cm2": {"La": 5.44, "Tl": 1.81}, "method": "Learned potentials made this structure. NEP89 quenched the two films, and PET-MAD relaxed them, and then, with every mass set to 25 u, melted the middle of the stack at 5000 K, held it at 3200 K for 4.5 ps, cooled it to 1400 K in 9 ps and then to 100 K, and relaxed it. r²SCAN at 500 eV (PAW, Γ point, dipole correction) then relaxed it for up to 12 steps, towards 0.12 eV/Å. Atoms tagged 0 stayed where the potentials put them, and those tagged 2 moved as one body. The undoped stacks' and crystalline oxides' values were calculated beforehand in the DFT code, with the same PAW files. A threshold shift is the vacuum step of a blank, which is the same stack with a layer of HfO₂, less this stack's.", "check_against_measurements": "This method missed its check: for six elements, differences between mean shifts were 0.32 V off, where 0.25 was allowed and predicting no change gives 0.44. That supports a large change's direction, and not its size. The other quantities are unchecked. No measured shift was compared for Tl.", "limits": "There is no silicon channel, gate metal or fixed charge, and the layer was put at the interface by hand. The potentials have no explicit long-range electrostatics. PET-MAD's energies favour large dipoles more than r²SCAN's do, so it probably exaggerates differences between layers. The slab's free faces can set its gap. The melt's height is fixed by an assumed volume for each oxide, which the added thickness mostly repeats.", "note": "This is one small glass. Its step scatters from glass to glass by 0.6 to 1.2 V, depending on the layer, so only the mean of many is a prediction. A state's shares are as the DFT code divides it among the atoms, and another division would give other shares.", "zero_of_the_shifts": "The blank only adds HfO₂ to HfO₂, which should shift nothing, yet its vacuum step lies 0.26 ± 0.05 V from that of the stack with no layer, for an unknown cause. So the zero of these shifts is unsure by about that much, and those from the blank were mostly more negative than the measured ones.", "threshold_shift_of_all_cells_V": {"mean": -0.825, "standard_error": 0.069, "cells": 127, "mean_from_the_stack_with_no_layer": -0.556}, "r2SCAN": {"vacuum_step_hafnia_less_silica_eV": -0.605, "slab_gap_eV": 4.553, "highest_filled_state_shares": {"Si": 0.0, "O": 0.95, "Hf": 0.04, "La": 0.0, "Tl": 0.0}, "lowest_empty_state_shares": {"Si": 0.0, "O": 0.41, "Hf": 0.52, "La": 0.06, "Tl": 0.01}, "threshold_shift_V": -1.537, "largest_force_left_eV_per_angstrom": 0.075, "dopants": {"La": {"effective_coordination_number": 5.47, "oxygen_bond_angstrom": 2.425, "share_of_its_oxygens_on_Si": 0.48, "share_of_its_oxygens_on_Hf": 0.59}, "Tl": {"effective_coordination_number": 5.45, "oxygen_bond_angstrom": 2.825, "share_of_its_oxygens_on_Si": 0.82, "share_of_its_oxygens_on_Hf": 0.09}}, "Si_O_Si_bridges": 43, "oxygens_on_one_Si": 11, "O_O_bonds": 0}, "structure_from_the_learned_potentials": {"cell_angstrom": [10.5, 10.5, 29.0], "elements": "Si Si O O O Si O Si Si O O Si O O Si O O O O O O Si O O Si Si Si Si O O O Si O O O O Si O Si O O O O O Si O O O Si O O Si O Si O O Si O O O Si O Si O O O O O Si O Si O Hf O Hf O O O O O O O O O Hf Hf Hf Hf O O O O O O O Hf Hf Hf O O O O O Hf Hf O O O O Hf O Hf O O O Hf O Hf Hf O Hf O O Hf O O O O Hf Hf Hf O Hf O O O O O Hf O Hf O O O O O La La Tl O O La O O La O O La La O Tl O", "tags": "110100111011100001001011010000100110001000000011011111000101111100111011111111111121212121222112112221222221222212122122121212212121112121111222111111111111111111", "positions_angstrom": [[9.654, 2.318, 12.9], [5.72, 7.516, 9.525], [6.332, 1.3, 5.14], [1.8, 4.343, 11.905], [5.314, 8.679, 8.347], [4.929, 1.329, 5.994], [0.746, 2.536, 13.293], [8.952, 10.287, 10.002], [2.748, 9.281, 13.761], [9.841, 3.925, 6.867], [7.067, 10.205, 13.797], [9.187, 7.521, 14.13], [10.111, 4.787, 10.341], [1.359, 10.039, 5.386], [8.41, 9.022, 7.334], [3.289, 8.158, 5.567], [5.456, 6.79, 6.363], [9.19, 1.266, 9.393], [3.045, 9.826, 7.579], [9.927, 9.384, 6.905], [4.466, 6.511, 9.951], [8.284, 3.799, 7.329], [2.197, 9.373, 10.617], [0.082, 10.446, 18.02], [10.483, 0.13, 6.032], [10.432, 7.195, 16.502], [7.74, 1.018, 5.914], [6.879, 6.454, 7.058], [4.402, 2.863, 6.074], [0.426, 1.409, 6.902], [10.111, 6.27, 13.833], [3.821, 6.833, 6.346], [3.861, 0.31, 5.303], [3.725, 10.082, 12.585], [9.379, 2.692, 11.373], [8.003, 7.577, 6.729], [0.567, 2.962, 7.293], [3.082, 6.84, 7.824], [9.557, 3.099, 9.781], [7.867, 2.301, 6.901], [8.279, 9.181, 8.926], [9.19, 0.723, 5.16], [6.716, 6.516, 8.677], [3.444, 5.372, 5.719], [4.472, 10.071, 8.353], [1.948, 3.514, 6.719], [9.435, 0.745, 13.295], [4.231, 0.142, 9.889], [2.856, 9.693, 5.949], [3.334, 2.905, 13.558], [7.939, 10.384, 11.288], [3.425, 5.78, 8.981], [6.175, 8.072, 10.942], [8.357, 10.135, 12.833], [8.104, 3.951, 8.92], [0.556, 2.949, 8.911], [3.469, 4.04, 6.669], [3.661, 7.955, 14.061], [7.447, 10.14, 6.696], [8.795, 3.146, 13.959], [2.171, 2.825, 12.48], [1.332, 8.967, 12.964], [1.012, 5.365, 10.893], [7.62, 7.085, 14.439], [3.98, 4.497, 8.174], [5.157, 0.792, 7.527], [2.023, 5.409, 9.625], [2.598, 10.173, 15.104], [3.148, 0.106, 11.105], [7.414, 4.981, 6.633], [0.952, 8.641, 11.388], [0.878, 6.998, 11.225], [7.46, 6.463, 19.78], [9.227, 3.311, 16.519], [7.382, 1.247, 19.727], [3.889, 7.805, 18.107], [9.114, 0.132, 20.084], [5.702, 5.355, 20.024], [7.308, 2.576, 18.186], [1.434, 6.832, 16.083], [9.193, 5.406, 19.915], [9.166, 2.651, 20.11], [2.208, 9.586, 23.852], [5.797, 5.285, 15.836], [2.206, 2.902, 22.326], [2.204, 3.887, 18.446], [5.705, 8.15, 22.332], [7.193, 6.548, 16.395], [3.956, 6.747, 21.846], [5.697, 2.653, 20.187], [9.208, 9.582, 23.856], [7.456, 9.269, 22.039], [2.205, 1.525, 23.798], [9.219, 7.923, 20.223], [4.024, 2.615, 18.153], [3.958, 0.236, 23.423], [9.096, 9.246, 18.656], [9.283, 3.884, 18.439], [2.206, 6.776, 23.801], [0.456, 9.269, 22.036], [0.459, 6.748, 21.845], [7.601, 7.75, 18.175], [0.456, 4.019, 22.033], [5.706, 2.902, 22.326], [7.457, 0.235, 23.424], [2.204, 4.334, 23.853], [7.455, 6.749, 21.845], [2.35, 3.864, 16.33], [3.955, 1.498, 21.842], [7.457, 5.485, 23.425], [0.459, 1.497, 21.84], [9.207, 2.901, 22.326], [0.506, 5.094, 18.181], [5.708, 4.33, 23.855], [4.25, 10.475, 17.755], [3.956, 5.486, 23.427], [7.458, 1.497, 21.842], [5.666, 9.065, 18.253], [0.457, 5.485, 23.424], [9.207, 6.772, 23.799], [0.469, 1.22, 19.705], [3.957, 4.02, 22.038], [2.228, 5.334, 19.952], [9.207, 8.151, 22.33], [2.231, 0.155, 19.557], [3.96, 9.272, 22.035], [9.206, 1.521, 23.795], [0.547, 2.613, 18.309], [2.208, 8.152, 22.329], [3.966, 1.201, 19.645], [0.457, 0.236, 23.422], [5.7, 7.91, 20.046], [3.883, 6.572, 19.743], [2.288, 2.615, 20.174], [5.706, 9.58, 23.86], [5.696, 0.087, 19.85], [9.207, 4.332, 23.853], [4.006, 5.163, 18.152], [5.69, 3.935, 18.583], [2.129, 7.831, 20.147], [0.511, 6.498, 19.752], [5.708, 1.52, 23.793], [7.457, 4.02, 22.036], [5.704, 6.771, 23.801], [8.998, 8.634, 12.952], [7.471, 10.338, 17.992], [5.847, 8.359, 13.144], [0.2, 4.41, 15.163], [10.349, 6.506, 8.266], [9.284, 6.05, 16.462], [7.349, 5.146, 18.092], [3.771, 6.364, 16.05], [9.748, 8.336, 15.515], [5.804, 8.023, 16.394], [7.861, 1.58, 15.888], [0.081, 7.802, 18.03], [2.455, 1.582, 11.401], [2.152, 9.379, 17.588], [3.701, 1.939, 15.684], [5.875, 2.321, 15.426], [6.189, 4.005, 13.599], [10.216, 9.413, 10.65]]}, "structure_after_r2SCAN": {"cell_angstrom": [10.5, 10.5, 29.0], "elements": "Si Si O O O Si O Si Si O O Si O O Si O O O O O O Si O O Si Si Si Si O O O Si O O O O Si O Si O O O O O Si O O O Si O O Si O Si O O Si O O O Si O Si O O O O O Si O Si O Hf O Hf O O O O O O O O O Hf Hf Hf Hf O O O O O O O Hf Hf Hf O O O O O Hf Hf O O O O Hf O Hf O O O Hf O Hf Hf O Hf O O Hf O O O O Hf Hf Hf O Hf O O O O O Hf O Hf O O O O O La La Tl O O La O O La O O La La O Tl O", "tags": "110100111011100001001011010000100110001000000011011111000101111100111011111111111121212121222112112221222221222212122122121212212121112121111222111111111111111111", "positions_angstrom": [[9.695, 2.104, 12.759], [5.721, 7.521, 9.532], [6.332, 1.3, 5.14], [1.571, 4.398, 11.883], [5.314, 8.679, 8.347], [4.929, 1.329, 5.994], [0.754, 2.415, 13.25], [8.869, 10.401, 9.9], [2.484, 9.281, 13.59], [9.841, 3.925, 6.867], [7.065, 10.272, 13.678], [8.86, 7.411, 13.759], [10.033, 4.832, 10.184], [1.359, 10.039, 5.386], [8.41, 9.022, 7.334], [3.289, 8.158, 5.567], [5.456, 6.79, 6.363], [9.095, 1.356, 9.254], [3.045, 9.826, 7.579], [9.927, 9.384, 6.905], [4.468, 6.505, 9.944], [8.284, 3.799, 7.329], [2.118, 9.404, 10.484], [-0.375, 10.443, 17.662], [10.483, 0.13, 6.032], [10.016, 7.186, 16.16], [7.74, 1.018, 5.914], [6.879, 6.454, 7.058], [4.402, 2.863, 6.074], [0.426, 1.409, 6.902], [9.793, 6.168, 13.471], [3.821, 6.833, 6.346], [3.861, 0.31, 5.303], [3.491, 10.174, 12.521], [9.547, 2.656, 11.276], [8.003, 7.577, 6.729], [0.567, 2.962, 7.293], [3.082, 6.84, 7.824], [9.54, 3.138, 9.717], [7.867, 2.301, 6.901], [8.279, 9.181, 8.926], [9.19, 0.723, 5.16], [6.716, 6.516, 8.677], [3.444, 5.372, 5.719], [4.472, 10.071, 8.353], [1.948, 3.514, 6.719], [9.545, 0.512, 13.021], [4.194, 0.164, 9.868], [2.856, 9.693, 5.949], [3.308, 3.003, 13.297], [7.815, 10.536, 11.14], [3.422, 5.776, 8.99], [6.118, 8.121, 10.94], [8.275, 10.094, 12.625], [8.104, 3.951, 8.92], [0.556, 2.949, 8.911], [3.469, 4.04, 6.669], [3.373, 7.941, 13.822], [7.447, 10.14, 6.696], [8.697, 2.843, 13.747], [2.062, 2.872, 12.324], [1.1, 8.969, 12.788], [0.885, 5.424, 10.8], [7.29, 6.987, 14.088], [3.98, 4.497, 8.174], [5.157, 0.792, 7.527], [2.025, 5.399, 9.63], [2.263, 10.133, 14.934], [3.018, 0.166, 10.994], [7.414, 4.981, 6.633], [0.824, 8.702, 11.205], [0.733, 7.072, 10.996], [7.002, 6.481, 19.417], [8.718, 3.383, 16.218], [6.917, 1.24, 19.37], [3.527, 7.765, 17.682], [8.648, 0.13, 19.723], [5.244, 5.359, 19.664], [6.86, 2.586, 17.866], [1.034, 6.834, 15.796], [8.735, 5.422, 19.579], [8.716, 2.646, 19.759], [1.734, 9.595, 23.472], [5.389, 5.23, 15.547], [1.732, 2.911, 21.947], [1.746, 3.897, 18.105], [5.232, 8.159, 21.952], [6.781, 6.52, 16.043], [3.482, 6.756, 21.466], [5.218, 2.65, 19.818], [8.734, 9.591, 23.477], [6.982, 9.278, 21.66], [1.732, 1.534, 23.419], [8.742, 7.933, 19.851], [3.573, 2.608, 17.794], [3.484, 0.245, 23.044], [8.635, 9.26, 18.29], [8.805, 3.903, 18.122], [1.733, 6.785, 23.422], [-0.017, 9.278, 21.656], [-0.014, 6.757, 21.465], [7.132, 7.755, 17.804], [-0.018, 4.028, 21.654], [5.233, 2.911, 21.947], [6.984, 0.244, 23.045], [1.73, 4.343, 23.473], [6.981, 6.758, 21.466], [1.945, 3.907, 15.984], [3.482, 1.507, 21.463], [6.983, 5.494, 23.045], [-0.015, 1.506, 21.461], [8.733, 2.91, 21.946], [0.047, 5.091, 17.834], [5.234, 4.339, 23.476], [3.797, 10.47, 17.424], [3.482, 5.495, 23.047], [6.984, 1.506, 21.462], [5.221, 9.063, 17.864], [-0.016, 5.494, 23.044], [8.733, 6.781, 23.419], [0.002, 1.227, 19.323], [3.483, 4.029, 21.658], [1.769, 5.346, 19.603], [8.733, 8.16, 21.951], [1.772, 0.176, 19.211], [3.486, 9.281, 21.655], [8.733, 1.53, 23.415], [0.085, 2.612, 17.921], [1.734, 8.161, 21.949], [3.519, 1.195, 19.284], [-0.016, 0.245, 23.043], [5.241, 7.919, 19.672], [3.438, 6.572, 19.36], [1.82, 2.627, 19.8], [5.232, 9.589, 23.481], [5.25, 0.071, 19.482], [8.734, 4.341, 23.474], [3.542, 5.147, 17.821], [5.241, 3.942, 18.223], [1.675, 7.85, 19.715], [0.049, 6.495, 19.386], [5.234, 1.529, 23.414], [6.984, 4.029, 21.657], [5.23, 6.78, 23.422], [8.699, 8.524, 12.589], [7.025, 10.348, 17.608], [5.619, 8.477, 13.131], [-0.203, 4.358, 14.914], [10.574, 6.523, 7.972], [8.86, 6.056, 16.122], [6.914, 5.152, 17.766], [3.327, 6.236, 15.656], [9.38, 8.29, 15.118], [5.469, 8.067, 15.91], [7.498, 1.532, 15.596], [-0.392, 7.802, 17.68], [2.333, 1.656, 11.21], [1.716, 9.31, 17.316], [3.304, 1.886, 15.412], [5.469, 2.158, 15.129], [5.819, 3.792, 13.224], [10.151, 9.583, 10.54]]}, "run_times": ["melt and quench of 2 cells with the learned potential PET-MAD, 64 runs (162 atoms): 4,202 to 8,250 s each on 4 vCPUs (AMD EPYC).", "r²SCAN relaxation, 127 runs (162 atoms): 141 to 1,299 s each on 16 vCPUs (AMD EPYC, Intel Xeon).", "HSE06 single point, 4 runs (162 atoms): 503 to 770 s each on 16 vCPUs (AMD EPYC, Intel Xeon)."]}